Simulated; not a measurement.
{"formula": "YO(NO3)", "space_group": "Pcca", "property": "one free layer's structure and bands, and the energy to peel it off the crystal", "method": {"name": "r²SCAN+rVV10, with HSE06 for the gap that is marked so", "program": "dft", "known_error": "In our tests its exfoliation energies lay within the wide scatter of measurements for three crystals and 35% under the one measurement for a fourth, the gaps of 11 monolayers were on average a fifth narrower than tunnelling spectra give on a substrate (which itself narrows them), and the ionisation energies of three dichalcogenides were within 0.15 eV of the usual values on a substrate, so that with the narrow gaps their affinities came out 0.4 to 0.6 eV too large, while wide-gap BN's ionisation energy was 1.5 eV too small. Those tests were all without HSE06."}, "notes": ["X lies along the layer's a, and Y along its b.", "The layer's values leave out spin–orbit coupling.", "The shortest contact between the crystal's layers is O–O.", "The layer was relaxed with about 14 Å of vacuum between its images, keeping its symmetry, and wasn't tested for distortions or unstable vibrations. Its cell is converged to about 0.3% by its stress, with any steps made between relaxations in fixed cells.", "The space group and the ground state are the bulk crystal's, as are the sizes of the errors in the later notes, though their warnings about the method hold for the layer too.", "The remaining notes are on the crystal's structure and ground state.", "The gap in r²SCAN+rVV10 is typically 20 to 30% too narrow, by our tests."], "caution": "Some of these results are doubtful; see the notes after them.", "values": {"exfoliation_energy_meV_per_Å2": 21.4, "exfoliation_energy_meV_per_atom": 27, "layer_band_gap_eV": 3.51, "layer_gap_is_direct": null, "layer_least_direct_gap_eV": 3.55, "layer_least_direct_gap_at": "a point 0.8 of the way from Γ to Y", "layer_band_gap_hse06_eV": 4.76, "layer_ionisation_energy_eV": 8.26, "layer_electron_affinity_eV": 4.75, "layer_magnetic_order": "none", "layer_thickness_between_outermost_nuclei_Å": 9.01, "layer_strain_when_freed_percent": {"least": -0.9, "greatest": -0.8}, "layer_spacing_in_the_crystal_Å": 9.19, "shortest_contact_between_layers_Å": 2.74}, "structure": {"free_layer": {"layer_group_in_its_standard_setting": "pbaa", "cell": {"a": 5.397, "b": 5.409, "gamma": 90.0}, "columns": ["element", "x", "y", "height_Å"], "atoms": [["Y", 0.0, 0.25, -1.139], ["Y", 0.5, 0.75, -1.139], ["Y", 0.0, 0.75, 1.139], ["Y", 0.5, 0.25, 1.139], ["N", 0.0, 0.75, -3.316], ["N", 0.5, 0.25, -3.316], ["N", 0.0, 0.25, 3.316], ["N", 0.5, 0.75, 3.316], ["O", 0.0, 0.75, -4.505], ["O", 0.5, 0.25, -4.505], ["O", 0.1435, 0.6079, -2.627], ["O", 0.3565, 0.1079, -2.627], ["O", 0.6435, 0.3921, -2.627], ["O", 0.8565, 0.8921, -2.627], ["O", 0.25, 0.4905, 0.0], ["O", 0.25, 0.9905, 0.0], ["O", 0.75, 0.0095, 0.0], ["O", 0.75, 0.5095, 0.0], ["O", 0.1435, 0.1079, 2.627], ["O", 0.3565, 0.6079, 2.627], ["O", 0.6435, 0.8921, 2.627], ["O", 0.8565, 0.3921, 2.627], ["O", 0.0, 0.25, 4.505], ["O", 0.5, 0.75, 4.505]], "relaxed_in": "r²SCAN+rVV10"}, "bulk_crystal": {"cell": {"a": 5.449, "b": 9.186, "c": 5.45}, "sites": [["Y", "4c", 0, 0.1228, 0.25], ["N", "4c", 0, 0.6435, 0.25], ["O", "4c", 0, 0.5136, 0.25], ["O", "4d", 0.25, 0, 0.0105], ["O", "8f", 0.1404, 0.2823, 0.8926]], "relaxed_in": "r²SCAN+rVV10", "starting_structure": "a calculated one from the Alexandria database"}}, "ground_state": {"method": "r²SCAN+rVV10", "program": "dft", "energy_above_hull_meV_per_atom": 0, "magnetic_order": "none"}, "notes_on_the_results": {"notes": ["The layer's gap comes out indirect, with its valence top at Y and its conduction bottom at a point 0.7 of the way from Γ to S, but by under 0.1 eV, too little for the method to settle.", "In HSE06, by the DFT code, at the same positions and without spin–orbit coupling, the layer's gap is 4.76 eV, direct or nearly so. The crystal's gap in HSE06 is 4.53 eV.", "The remaining notes are on the crystal's structure and ground state.", "The crystal's relaxation moved far from the starting structure.", "Only estimates put some other structures of this formula higher, so one may still be lower. They rest partly on a stored DFT result in the DFT code's r²SCAN, shifted by a fit to the scale of the DFT code's r²SCAN+rVV10, and partly on a structure that a learned potential relaxed, and DFT didn't."]}, "run_times": {"this_property": ["r²SCAN+rVV10 single point, 5 runs (24 atoms): from 13 s to 22 s (both of those: 75 k-points) on 4 vCPUs (AMD EPYC), summing to 89 s.", "r²SCAN+rVV10 single point, 2 runs (24 atoms, 75 k-points): 7 to 8 s each on 16 vCPUs.", "r²SCAN+rVV10 relaxation in a fixed cell, 4 runs (24 atoms, 25 k-points, cell with vacuum): from 10 s (5 steps) to 15 s (4 steps) on 16 vCPUs, summing to 52 s.", "r²SCAN+rVV10 single point with band energies, 2 runs (24 atoms, 25 k-points, cell with vacuum): 15 s (bands at 42 k-points) and 19 s (bands at 52 k-points) on 16 vCPUs (AMD EPYC).", "HSE06 single point with band energies (24 atoms, 12 k-points, bands at 5 k-points, cell with vacuum): 31 s on 32 vCPUs (AMD EPYC).", "HSE06 single point with band energies (24 atoms, 18 k-points, bands at 5 k-points): 23 s on 16 vCPUs (AMD EPYC).", "Together these used 56 vCPU-minutes."]}}